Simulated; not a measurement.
{"formula": "C15H12O5", "space_group": "P-1", "property": "orbital make-up of the electronic states", "method": {"name": "r²SCAN+rVV10, with Löwdin's projections of the states", "program": "our DFT code", "known_error": "In our tests on 61 crystals, our DFT code and VASP agreed within 0.05 eV on a centre and 1 point on a share nine times in ten, but another choice of orbitals often changes a share by 10 to 60% of itself, and typically moves a centre by 0.1 eV, or by 0.3 for an early metal's d and 0.7 for a metal's p."}, "notes": ["Our DFT code projects the states on free atoms' orbitals, made orthogonal by Löwdin's method, and our own script averages over energy, so counts and shares are approximate.", "A shell's centre is the mean energy of the middle 80% of its filled states, over all its element's atoms, and its marks are the means around their 10% and 90% points. Its count includes its share of the bonds, so a formally empty shell has one too.", "What a shell has below the lowest energy that is counted, as in the 2s bands of N, O and F, is left out, so its count can be short.", "Energies are from the valence-band top, and states are counted down to −12 eV. A shell may have gaps between its marks, so its centre is a mean and needn't be a level. Weight in a distant band can pull a mark far out, and the centre too.", "The shares of the highest filled and the lowest empty state are means over any states that are degenerate with them. Those within 0.3 eV can differ, since a flatter band nearby can outweigh that state.", "The rest of the states lies in shells that aren't named, such as most elements' outer s, or in no orbital, as between the atoms.", "The remaining notes are on the crystal's structure and ground state.", "In a crystal of molecules, the gap in r²SCAN+rVV10 was typically 35 to 45% narrower than by G₀W₀ in our tests."], "values": {"filled_shells": {"C 2p": {"electrons_per_atom": 2.6, "centre_eV": -5.24, "lower_mark_eV": -9.6, "upper_mark_eV": -1.0}, "H 1s": {"electrons_per_atom": 0.7, "centre_eV": -5.64, "lower_mark_eV": -9.8, "upper_mark_eV": -2.7}, "O 2p": {"electrons_per_atom": 4.4, "centre_eV": -4.37, "lower_mark_eV": -8.5, "upper_mark_eV": -0.9}}, "shares_within_0.3_eV_of_the_valence_band_top_percent": {"C 2p": 72, "O 2p": 25, "the rest": 2}, "shares_within_0.3_eV_of_the_conduction_band_bottom_percent": {"C 2p": 77, "O 2p": 19, "H 1s": 1, "the rest": 4}, "shares_of_the_highest_filled_state_percent": {"C 2p": 74, "O 2p": 23, "the rest": 2}, "shares_of_the_lowest_empty_state_percent": {"C 2p": 79, "O 2p": 17, "H 1s": 1, "the rest": 4}}, "structure": {"cell": {"a": 7.255, "b": 7.755, "c": 11.505, "alpha": 95.25, "beta": 95.29, "gamma": 115.59}, "sites": [["C", "2i", -0.0011, 0.2258, 0.4703], ["C", "2i", 0.1876, 0.147, 0.1271], ["C", "2i", 0.1876, 0.1475, 0.2478], ["C", "2i", 0.1989, 0.3115, 0.3186], ["C", "2i", 0.2104, 0.3107, 0.0791], ["C", "2i", 0.216, 0.4727, 0.2688], ["C", "2i", 0.2279, 0.4799, 0.1467], ["C", "2i", 0.2513, 0.4514, 0.9048], ["C", "2i", 0.2625, 0.4266, 0.7848], ["C", "2i", 0.2604, 0.6479, 0.0902], ["C", "2i", 0.2743, 0.6266, 0.9641], ["C", "2i", 0.2978, 0.5797, 0.7228], ["C", "2i", 0.3102, 0.7797, 0.8991], ["C", "2i", 0.3218, 0.7568, 0.7802], ["C", "2i", 0.4181, 0.7518, 0.4035], ["H", "2i", 0.0167, 0.2225, 0.5647], ["H", "2i", 0.0821, 0.6877, 0.5498], ["H", "2i", 0.088, 0.922, 0.5762], ["H", "2i", 0.18, 0.023, 0.0719], ["H", "2i", 0.2016, 0.9056, 0.2466], ["H", "2i", 0.2431, 0.2877, 0.7429], ["H", "2i", 0.3081, 0.5614, 0.6294], ["H", "2i", 0.3305, 0.9166, 0.9447], ["H", "2i", 0.3534, 0.8775, 0.7318], ["H", "2i", 0.3946, 0.8503, 0.4673], ["H", "2i", 0.4818, 0.1654, 0.6572], ["H", "2i", 0.4888, 0.6729, 0.4492], ["O", "2i", 0.1806, -0.0001, 0.3017], ["O", "2i", 0.202, 0.3135, 0.4377], ["O", "2i", 0.2178, 0.2965, 0.961], ["O", "2i", 0.2182, 0.6238, 0.3403], ["O", "2i", 0.2795, 0.8048, 0.141]], "relaxed_in": "r²SCAN+rVV10", "starting_structure": "a measured one from the Crystallography Open Database"}, "ground_state": {"method": "r²SCAN+rVV10", "program": "our DFT code", "energy_above_hull_meV_per_atom": 258, "magnetic_order": "none"}, "notes_on_the_results": {"notes": ["The remaining notes are on the crystal's structure and ground state.", "Its volume ends 7% smaller than in the measured structure from which it began. The calculation leaves out thermal and zero-point expansion."]}, "run_times": {"this_property": ["Our DFT code, r²SCAN+rVV10 single point with density of states (64 atoms, 48 k-points, 360-point k-mesh for the density of states): 2.0 min on 16 vCPUs (AMD EPYC)."]}}